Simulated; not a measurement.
{"formula": "Mo2MnFe3", "space_group": "P6_3/mmc", "property": "electric field gradients and quadrupole couplings", "method": {"name": "r²SCAN", "program": "dft", "known_error": "In our tests on 74 crystals, none a known magnet or with a U, 83 quadrupole couplings lay typically 10% from the measured ones, but small ones can be far off, and in four salts with nearly degenerate d orbitals Fe's Mössbauer splittings were mostly 1.6 to 3 times too large."}, "notes": ["The gradients are for atoms at rest. Vzz is the tensor's principal value of largest size. A coupling is the size of eQVzz/h, for the isotope's tabulated quadrupole moment Q (Stone, IAEA, INDC(NDS)-0833, 2021).", "The remaining notes are on the crystal's structure and ground state.", "r²SCAN puts the magnetic metals Cr, Fe and Co too low in energy beside many of their compounds, so one that has been made can seem unstable, most of all where that element is among its competing phases.", "A non-collinear magnetic order, of which none was calculated, may be lower.", "r²SCAN can give a metal moments that are too large, or that the real one lacks, and can choose the wrong order."], "caution": "Some of these results are doubtful; see the notes after them.", "structure": {"cell": {"a": 4.749, "c": 7.993}, "sites": [["Mo", "4f", "1/3", "2/3", 0.0619], ["Mn", "2a", 0, 0, 0], ["Fe", "6h", 0.8296, 0.6592, 0.25]], "relaxed_in": "r²SCAN", "starting_structure": "a calculated one from the Open Quantum Materials Database"}, "values": {"sites": {"Mo": {"Vzz_1e21_V_per_m2": 1.04, "asymmetry": 0.0, "isotope": "95Mo", "quadrupole_coupling_size_MHz": 0.552, "highest_NQR_line_MHz": 0.166}, "Mn": {"Vzz_1e21_V_per_m2": -0.73, "asymmetry": 0.0, "Vzz_axis": "along c", "isotope": "55Mn", "quadrupole_coupling_size_MHz": 5.79, "highest_NQR_line_MHz": 1.74}, "Fe": {"Vzz_1e21_V_per_m2": -4.19, "asymmetry": 0.17}}}, "ground_state": {"method": "r²SCAN", "program": "dft", "energy_above_hull_meV_per_atom": 144, "magnetic_order": "ferrimagnetic", "kind_of_order_is_decided_in_this_method": false}, "notes_on_the_results": {"notes": ["By Löwdin's projections, Mn's d orbitals hold 5.72 electrons, and dxy + dx²−y² − (dxz + dyz)/2 − dz² is −0.07, with z along the axis of Vzz. These counts move charge from anions to cations, so they compare only between sites with like neighbours, and to about 0.03 electron. A positive imbalance makes Vzz more positive, but uneven p orbitals, which aren't counted, often outweigh it.", "At Mo and Fe, a coarser mesh of k-points may change the gradient by up to a quarter, or by 0.04 × 10²¹ V/m² where it is small.", "The gradients are those of the magnetic state, whose order, uneven filling of the orbitals or slight distortion can give a site a gradient or an asymmetry that the structure's symmetry forbids. Where it makes a site's atoms differ, the largest is given. Vzz runs from −0.08 to +1.04 at Mo and from −4.19 to −3.27 at Fe. An NQR line leaves out the hyperfine field of that order, which would split it.", "The remaining notes are on the crystal's structure and ground state.", "The magnetic order is undecided, since the lowest states are too close to rank with confidence.", "In its magnetic order, a distortion shifts atoms by up to 0.06 Å, which is averaged out in the structure that is given."]}, "run_times": {"this_property": ["r²SCAN single point with electric field gradients, 2 runs (12 atoms, spin-polarised): 44 s (847 k-points) and 75 s (1,568 k-points) on 16 vCPUs (AMD EPYC).", "r²SCAN single point (12 atoms, 847 k-points, spin-polarised): 53 s on 16 vCPUs (AMD EPYC).", "Together these used 46 vCPU-minutes."]}}